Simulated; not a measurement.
{"material": "amorphous HfMgO₃ on monolayer WSe₂", "family": "amorphous insulators on monolayer channels", "design": {"channel": "WSe2", "host": "Hf", "guest": "Mg", "share": 0.5, "nitrogen": 0}, "what": "one cell of amorphous HfMgO₃", "formula": "Hf22Mg22O66", "method": "Quenched from the melt with the learned potential PET-MAD, which also gave the vibrations, and relaxed with its cell in r²SCAN (our DFT code). The gap with vibrations is from one snapshot, so its difference from the gap at rest is noisy. A gap is at Γ. It passes over one filled level for every 20 anions, and up to as many empty ones that are spread over fewer than ten atoms. The optical permittivity is from r²SCAN in VASP.", "check_against_measurements": {"summary": "This method failed its check, against 20 barriers for holes by photoemission on MoS₂ and WS₂ of one or more layers. A change of insulator was 1.31 eV off (root mean square), where 0.5 was allowed and predicting no change gives 1.28. The values were 1.0 eV off, and the worst, one each of TiO₂ and ZnO, 2.5 eV. Three changes of channel on silica were 0.95 eV off, against 0.57. Six conduction edges by internal photoemission were from 0.4 eV too low to 1.4 eV too high. These figures are from before hydrogen was tethered to the anions in the melt. The channel's gap, which the barrier for electrons subtracts, is unchecked, as are the density, the permittivity and the bonds.", "properties": {}}, "caveats": ["By our own rule, a cell is partly crystallised if its cations' strongest Bragg peak is over half a perfect crystal's. Glassy ones have 0.15 to 0.4 of it, and some lie between.", "The hybrid's gaps of these glasses can miss those of real films by about 2 eV either way. Silica's is 9.9 eV against a measured 8.9 (Afanas'ev and Stesmans, 2000)."], "quench_ps": 14.1, "partly_crystallised": false, "density_g_cm3": 6.879, "optical_permittivity_zz": 3.639, "gap_ev": {"r2scan": 4.484, "hse06": 5.5, "dielectric_dependent_pbe0": 6.476, "dielectric_dependent_pbe0_with_vibrations": 6.232}, "cations": {"Hf": {"anions_around": 6.364, "median_bond_angstrom": 2.105}, "Mg": {"anions_around": 5.0, "median_bond_angstrom": 2.038}}, "largest_force_left_ev_angstrom": 0.024, "structure_from_learned_potential": {"lattice_angstrom": [[11.074, 0.0, 0.0], [0.0, 11.074, 0.0], [0.0, 0.0, 11.074]], "sites_fractional": [["Mg", 0.7147, 0.7106, 0.7669], ["O", 0.1475, 0.9288, 0.1436], ["O", 0.7963, 0.3555, 0.6174], ["Mg", 0.8921, 0.3217, 0.0337], ["Hf", 0.2975, 0.0807, 0.4982], ["Mg", 0.4445, 0.5707, 0.9789], ["O", 0.7504, 0.2898, 0.3251], ["Hf", 0.1577, 0.5424, 0.0166], ["Hf", 0.4202, 0.5654, 0.2417], ["O", 0.0797, 0.562, 0.8441], ["Hf", 0.9699, 0.5223, 0.2785], ["O", 0.6607, 0.9144, 0.24], ["Mg", 0.7066, 0.5499, 0.9784], ["Hf", 0.6013, 0.7667, 0.1302], ["Hf", 0.326, 0.0579, 0.795], ["Hf", 0.2346, 0.6299, 0.7626], ["O", 0.5603, 0.5006, 0.3819], ["Mg", 0.4797, 0.8209, 0.8821], ["Hf", 0.8249, 0.908, 0.3367], ["O", 0.3952, 0.9314, 0.1903], ["O", 0.1366, 0.7279, 0.6345], ["O", 0.7517, 0.0972, 0.9079], ["O", 0.451, 0.19, 0.8673], ["Mg", 0.9995, 0.0135, 0.0966], ["O", 0.9259, 0.5788, 0.6022], ["O", 0.9292, 0.217, 0.4604], ["Hf", 0.9349, 0.4942, 0.7668], ["O", 0.9617, 0.8861, 0.6701], ["O", 0.5218, 0.7193, 0.295], ["O", 0.4742, 0.9478, 0.4575], ["O", 0.9195, 0.9021, 0.9813], ["O", 0.05, 0.3511, 0.6848], ["O", 0.8984, 0.3426, 0.8633], ["Mg", 0.7838, 0.2483, 0.7734], ["Mg", 0.4239, 0.8431, 0.6196], ["Mg", 0.3081, 0.3095, 0.9367], ["O", 0.28, 0.71, 0.2409], ["O", 0.1168, 0.0316, 0.8138], ["O", 0.7952, 0.7648, 0.4511], ["O", 0.5895, 0.132, 0.1683], ["Hf", 0.2114, 0.6039, 0.4721], ["O", 0.3484, 0.4933, 0.846], ["O", 0.1355, 0.3693, 0.9754], ["O", 0.6121, 0.9025, 0.0009], ["Mg", 0.9735, 0.0633, 0.5564], ["Mg", 0.6744, 0.6262, 0.4477], ["O", 0.001, 0.1713, 0.0028], ["O", 0.3965, 0.708, 0.7383], ["Mg", 0.4366, 0.2146, 0.1587], ["O", 0.0587, 0.6841, 0.3963], ["Hf", 0.5645, 0.0621, 0.3446], ["O", 0.4852, 0.9452, 0.7557], ["O", 0.3936, 0.1531, 0.6375], ["Hf", 0.4343, 0.3472, 0.4202], ["O", 0.0633, 0.4404, 0.4114], ["O", 0.9163, 0.13, 0.7248], ["Mg", 0.0914, 0.8539, 0.3065], ["O", 0.2205, 0.7032, 0.9469], ["O", 0.8242, 0.6014, 0.8515], ["O", 0.6276, 0.6392, 0.6225], ["O", 0.3158, 0.4928, 0.3732], ["O", 0.6613, 0.162, 0.6772], ["O", 0.3428, 0.7246, 0.4908], ["Hf", 0.6691, 0.4246, 0.236], ["O", 0.4816, 0.3639, 0.2354], ["O", 0.2851, 0.9535, 0.6401], ["O", 0.5645, 0.5571, 0.1215], ["O", 0.9767, 0.9226, 0.4404], ["O", 0.235, 0.5122, 0.6231], ["Hf", 0.7067, 0.0357, 0.0755], ["Mg", 0.1334, 0.9004, 0.6928], ["Hf", 0.0551, 0.2147, 0.8272], ["Mg", 0.2474, 0.0643, 0.2206], ["O", 0.9734, 0.3638, 0.1891], ["O", 0.1342, 0.1203, 0.5449], ["Hf", 0.9571, 0.7496, 0.5419], ["Mg", 0.9516, 0.3915, 0.5401], ["O", 0.3904, 0.1444, 0.3279], ["Hf", 0.2845, 0.8359, 0.0688], ["O", 0.2857, 0.1987, 0.0837], ["Hf", 0.5121, 0.5457, 0.72], ["O", 0.025, 0.605, 0.1216], ["O", 0.0944, 0.1613, 0.2611], ["O", 0.2346, 0.9459, 0.3774], ["Hf", 0.5171, 0.2617, 0.7157], ["Mg", 0.9117, 0.2074, 0.2781], ["O", 0.5653, 0.2189, 0.4543], ["Hf", 0.3774, 0.8321, 0.344], ["O", 0.3179, 0.5067, 0.0954], ["O", 0.4586, 0.4009, 0.6035], ["Mg", 0.1108, 0.2521, 0.4122], ["O", 0.4416, 0.7367, 0.0414], ["O", 0.2743, 0.2804, 0.4764], ["O", 0.85, 0.0615, 0.1914], ["O", 0.7455, 0.8823, 0.7709], ["Mg", 0.634, 0.0173, 0.7893], ["O", 0.2342, 0.2336, 0.7938], ["O", 0.5798, 0.639, 0.871], ["O", 0.7976, 0.5379, 0.3192], ["Hf", 0.8906, 0.9694, 0.8206], ["Mg", 0.1211, 0.2574, 0.1147], ["Hf", 0.7446, 0.2274, 0.5005], ["O", 0.743, 0.4015, 0.0747], ["O", 0.752, 0.6924, 0.0837], ["O", 0.9336, 0.8294, 0.2232], ["Mg", 0.2267, 0.3339, 0.6432], ["O", 0.599, 0.4036, 0.7986], ["O", 0.7331, 0.0502, 0.4326], ["O", 0.3295, 0.9329, 0.9285], ["Mg", 0.9139, 0.7482, 0.0701]]}, "structure_after_r2scan": {"lattice_angstrom": [[11.361, -0.048, -0.165], [-0.048, 10.815, -0.35], [-0.165, -0.35, 10.853]], "sites_fractional": [["Mg", 0.7102, 0.7229, 0.7668], ["O", 0.1545, 0.9248, 0.1469], ["O", 0.8108, 0.3607, 0.6341], ["Mg", 0.8713, 0.286, 0.0283], ["Hf", 0.3063, 0.082, 0.5083], ["Mg", 0.4479, 0.5588, 0.9617], ["O", 0.7547, 0.2954, 0.3295], ["Hf", 0.1524, 0.5485, 0.011], ["Hf", 0.4209, 0.5496, 0.2307], ["O", 0.0755, 0.5643, 0.8385], ["Hf", 0.9603, 0.5207, 0.2703], ["O", 0.6678, 0.9044, 0.2446], ["Mg", 0.6945, 0.5318, 0.9634], ["Hf", 0.6019, 0.7546, 0.1273], ["Hf", 0.3263, 0.0632, 0.8076], ["Hf", 0.2226, 0.6441, 0.755], ["O", 0.555, 0.4935, 0.3743], ["Mg", 0.4821, 0.8291, 0.8874], ["Hf", 0.8249, 0.909, 0.3472], ["O", 0.4119, 0.9352, 0.2061], ["O", 0.1433, 0.7331, 0.6073], ["O", 0.7552, 0.1134, 0.919], ["O", 0.4512, 0.2119, 0.9057], ["Mg", 1.0, 0.0077, 0.1188], ["O", 0.9317, 0.5723, 0.5994], ["O", 0.9311, 0.2242, 0.4624], ["Hf", 0.9233, 0.4895, 0.7663], ["O", 0.9767, 0.8509, 0.7025], ["O", 0.5244, 0.7127, 0.2966], ["O", 0.4751, 0.9489, 0.4652], ["O", 0.8942, 0.9053, 0.9956], ["O", 0.0577, 0.3442, 0.6845], ["O", 0.9065, 0.3434, 0.8706], ["Mg", 0.7973, 0.2386, 0.7756], ["Mg", 0.4338, 0.8467, 0.6225], ["Mg", 0.3006, 0.3228, 0.9637], ["O", 0.2842, 0.7001, 0.2294], ["O", 0.1316, 0.0365, 0.8085], ["O", 0.7963, 0.7628, 0.4509], ["O", 0.5947, 0.1213, 0.1642], ["Hf", 0.2064, 0.5974, 0.4571], ["O", 0.3343, 0.5047, 0.8206], ["O", 0.1279, 0.366, 0.9766], ["O", 0.6185, 0.8902, 0.0016], ["Mg", 0.9735, 0.0852, 0.5547], ["Mg", 0.6544, 0.6419, 0.4352], ["O", 0.999, 0.1508, 0.9935], ["O", 0.3836, 0.721, 0.738], ["Mg", 0.4524, 0.1976, 0.0983], ["O", 0.0527, 0.6784, 0.3833], ["Hf", 0.5548, 0.0537, 0.334], ["O", 0.4931, 0.9563, 0.7667], ["O", 0.3981, 0.1629, 0.6582], ["Hf", 0.4304, 0.3374, 0.4118], ["O", 0.0638, 0.4379, 0.4014], ["O", 0.9208, 0.1209, 0.7247], ["Mg", 0.0929, 0.8544, 0.3121], ["O", 0.2148, 0.7109, 0.9471], ["O", 0.8107, 0.5992, 0.8438], ["O", 0.6083, 0.6631, 0.6135], ["O", 0.3137, 0.4778, 0.3564], ["O", 0.6542, 0.1831, 0.6898], ["O", 0.3496, 0.7112, 0.4857], ["Hf", 0.663, 0.4116, 0.2267], ["O", 0.4801, 0.3473, 0.217], ["O", 0.296, 0.9539, 0.6455], ["O", 0.5616, 0.5471, 0.1108], ["O", 0.9777, 0.9213, 0.4639], ["O", 0.2284, 0.5161, 0.6098], ["Hf", 0.7201, 0.0253, 0.0731], ["Mg", 0.1319, 0.9245, 0.653], ["Hf", 0.0666, 0.2212, 0.8297], ["Mg", 0.2512, 0.0744, 0.2243], ["O", 0.9626, 0.354, 0.1785], ["O", 0.1392, 0.1054, 0.5508], ["Hf", 0.9572, 0.7419, 0.5436], ["Mg", 0.9607, 0.3951, 0.5374], ["O", 0.3881, 0.1449, 0.3402], ["Hf", 0.2928, 0.8382, 0.0713], ["O", 0.2792, 0.1968, 0.0923], ["Hf", 0.4965, 0.5692, 0.7102], ["O", 0.0199, 0.6024, 0.1173], ["O", 0.0907, 0.1559, 0.2615], ["O", 0.2394, 0.9383, 0.383], ["Hf", 0.5148, 0.2785, 0.7451], ["Mg", 0.9128, 0.2173, 0.2827], ["O", 0.5708, 0.2206, 0.4428], ["Hf", 0.3785, 0.8226, 0.3496], ["O", 0.3203, 0.4911, 0.0703], ["O", 0.4709, 0.3996, 0.6061], ["Mg", 0.1166, 0.2487, 0.4215], ["O", 0.439, 0.7306, 0.0397], ["O", 0.2767, 0.2784, 0.4906], ["O", 0.8496, 0.0663, 0.2022], ["O", 0.7581, 0.8951, 0.762], ["Mg", 0.645, 0.0246, 0.779], ["O", 0.2426, 0.2412, 0.8064], ["O", 0.5751, 0.6652, 0.8626], ["O", 0.7927, 0.5373, 0.3053], ["Hf", 0.9072, 0.9674, 0.8286], ["Mg", 0.1119, 0.2531, 0.1153], ["Hf", 0.7408, 0.2352, 0.4989], ["O", 0.7298, 0.3795, 0.0627], ["O", 0.7496, 0.6781, 0.0844], ["O", 0.9385, 0.8429, 0.2262], ["Mg", 0.2382, 0.3485, 0.6633], ["O", 0.5687, 0.4393, 0.834], ["O", 0.7346, 0.0535, 0.4408], ["O", 0.3423, 0.9446, 0.9433], ["Mg", 0.904, 0.7437, 0.0721]]}, "run_times": ["r²SCAN and HSE06 on the channel in our DFT code, 2 runs (3 to 12 atoms): 24 to 45 s each on 16 vCPUs (AMD EPYC, Intel Xeon).", "melt, quench and vibrations of the glass with PET-MAD, 6 runs (110 atoms): 1,648 to 2,528 s each on 4 vCPUs (AMD EPYC).", "r²SCAN relaxation of the glass in our DFT code, 6 runs (110 atoms): 123 to 495 s each on 16 vCPUs (AMD EPYC, Intel Xeon).", "levels of the glass in our DFT code, once with HSE06 and twice with dielectric-dependent PBE0, 6 runs (110 atoms): 381 to 506 s each on 16 vCPUs (AMD EPYC).", "melt and quench of the film with PET-MAD, 16 runs (142 atoms): 811 to 3,202 s each on 4 vCPUs (AMD EPYC, Intel Xeon).", "relaxation of the sheet on the film with PET-MAD and D3, 16 runs (178 atoms): 383 to 1,352 s each on 4 vCPUs (AMD EPYC).", "r²SCAN+rVV10 relaxation of the stack in our DFT code, 16 runs (178 atoms): 99 to 812 s each on 16 vCPUs (AMD EPYC, Intel Xeon)."]}